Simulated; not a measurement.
{"formula": "Li2TaNbO6", "space_group": "R3", "property": "Pockels effect", "method": {"name": "r²SCAN perturbation theory for χ⁽²⁾, the Raman tensors, the Born charges and the vibrations at Γ, in a clamped cell at 0 K and at low optical frequency", "program": "The DFT code, with our own scripts for combining those by Veithen, Gonze and Ghosez's formula", "known_error": "In our tests on ten bulk crystals with gaps over 1.5 eV in r²SCAN, a main entry was typically 16% from the measured one and 0.6 to 1.3 times it, but three or four times off against films of AlN and GaN, and other entries were rougher."}, "notes": ["r is in Voigt's notation, with x along a and z along c. Symmetry gives the entries that aren't listed, and all change sign in the inverted crystal.", "Each largest value is over all polarisations of the light and directions of the field. The field's sense, which isn't given, is the one that makes r positive, and its parts' signs follow that.", "A field E changes the refractive index n by −n³rE/2.", "The values leave out spin–orbit coupling.", "The remaining notes are on the crystal's structure and ground state.", "In a wide-gap oxide of Ti, V, Nb, Ta, Mo or W, the gap in r²SCAN is typically 0 to 15% below the measured edge of absorption, by our tests."], "structure": {"cell": {"a": 5.136, "c": 13.84}, "sites": [["Li", "3a", 0, 0, 0], ["Li", "3a", 0, 0, 0.4965], ["Ta", "3a", 0, 0, 0.7152], ["Nb", "3a", 0, 0, 0.2159], ["O", "9b", 0.0456, 0.3437, 0.7814], ["O", "9b", 0.0466, 0.7029, 0.2817]], "relaxed_in": "r²SCAN", "starting_structure": "an ordered model of a disordered alloy, made by putting other elements into a structure from the Materials Project or the Crystallography Open Database and relaxing it with the learned potential PET-OMat"}, "values": {"largest_r_pm_per_V": 26.8, "largest_n3r_pm_per_V": 275, "largest_n3r_over_the_permittivity_along_the_field_pm_per_V": 9.51, "of_the_largest_r": {"light_polarised": "along c", "field": "along c", "electrons_part_pm_per_V": 3.37, "ions_part_pm_per_V": 23.4, "clamped_permittivity_along_the_field": 28.9, "vibrations_that_give_most": [{"frequency_cm-1": 233, "part_pm_per_V": 18.4, "kinetic_energy": "69% on O, 16% on Nb and 11% on Li"}, {"frequency_cm-1": 609, "part_pm_per_V": 4.23, "kinetic_energy": "98% on O"}]}, "r_pm_per_V": {"r33": 26.8, "r51": 14.5, "r13": 8.76, "r22": 3.9, "r11": -0.56, "r41": 0.01}, "electrons_parts_pm_per_V": {"r33": 3.37, "r51": 0.77, "r13": 0.76, "r22": 0.01, "r11": -0.08, "r41": 0.0}, "ions_parts_pm_per_V": {"r33": 23.4, "r51": 13.7, "r13": 8.0, "r22": 3.9, "r11": -0.49, "r41": 0.01}, "refractive_indices_for_light_polarised": {"across c": 2.197, "along c": 2.175}}, "ground_state": {"method": "r²SCAN", "program": "dft", "energy_above_hull_meV_per_atom": 2, "magnetic_order": "none"}, "notes_on_the_results": {"notes": ["The electrons' response keeps r²SCAN's own gap, which is about 4.1 eV on its k-mesh, though a mesh can miss the band edges. The cell is clamped, as above its acoustic resonances, so the part that a piezoelectric strain adds is left out.", "The product n³r is largest for about the same light and field as r.", "The ratio of n³r to the clamped permittivity along the field is largest for about the same light and field as r."]}, "run_times": {"this_property": ["r²SCAN DFPT Raman tensors and χ⁽²⁾ with their ground state (10 atoms, 3×3×3 k-mesh, 4×4×4 k-mesh for the density and further k-points of its own for the field's response): 19 s on 16 vCPUs (AMD EPYC).", "r²SCAN DFPT Γ-point phonons, permittivity and Born charges with their ground state (10 atoms, 98 k-points, 98-point k-mesh for the density and further k-points of its own for the field's response): 14 s on 16 vCPUs (AMD EPYC).", "Together these used 8.8 vCPU-minutes."]}}